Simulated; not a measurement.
{"formula": "AsTe", "space_group": "P-3m1", "property": "Seebeck coefficient against doping and temperature", "of": {"carriers": "holes"}, "method": {"name": "Boltzmann equation at a constant relaxation time, on r²SCAN's bands with spin–orbit coupling and without rVV10", "program": "The DFT code and BoltzTraP2 26.3.1", "known_error": "In our tests on six undoped semimetals at 300 K, it had the wrong sign in four, and missed the measured coefficients by 9 to 177 μV/K. In later tests with the DFT code on ScAs and WSi₂, whose bands overlap by over 1 eV, it had the right signs, and missed their small coefficients by up to 7 μV/K. In our tests on 18 doped crystals with gaps under 1 eV in r²SCAN, it missed 76 measured coefficients by 24 μV/K in the median, and nine in ten by under 100. Our checks add no k-points between the lines that a note describes, so a value can occasionally be off by several times what they show, above all where many bands cross near an edge, as in a supercell."}, "notes": ["Each mass is that of one parabolic band with as many holes and the same conductivity or Seebeck coefficient. Those are of the holes alone, and count the undoped crystal's own among them.", "The values without an axis are for grains of all orientations side by side.", "While one sign of carrier conducts, the coefficient depends on how the relaxation time changes with energy, and not on its length. The second set of values has scattering in proportion to the density of states, which in doped crystals missed measurements by more, nearly always falling short, and sometimes had the wrong sign. Among undoped semimetals it had the measured sign in CoSi, NbP, NbAs, TaAs and ScAs, but on r²SCAN's bands not in Fe₂VAl.", "Doping only moves the Fermi level in the static crystal's bands, which is crude at 10²¹ per cm³. Phonon drag and polarons are left out, and whether the crystal can be so doped or so heated isn't calculated."], "caution": "Some of these results are doubtful; see the notes after them.", "values": {"net_doping_per_cm3": [1e+18, 1e+19, 1e+20, 1e+21], "seebeck_coefficient_microvolt_per_K": {"300 K": [-37, -2, 87, 11], "600 K": [-23, -14, 55, 37], "900 K": [-39, -34, 7, 65]}, "seebeck_coefficient_with_scattering_by_density_of_states_microvolt_per_K": {"300 K": [32, 45, 39, -19], "600 K": [12, 16, 39, -25], "900 K": [2, 4, 17, -15]}, "seebeck_coefficient_by_axis_microvolt_per_K": {"a": {"300 K": [-34, 0, 84, 9], "600 K": [-25, -16, 53, 34], "900 K": [-39, -35, 5, 62]}, "c": {"300 K": [-52, -19, 101, 19], "600 K": [-12, -3, 66, 49], "900 K": [null, null, 18, null]}}, "conductivity_over_relaxation_time_1e18_per_ohm_m_s": {"300 K": [5.4, 5.3, 12, 38], "600 K": [13, 13, 14, 39], "900 K": [19, 19, 20, 40]}, "conductivity_over_relaxation_time_by_axis_1e18_per_ohm_m_s": {"a": {"300 K": [6.8, 6.8, 16, 46], "600 K": [16, 16, 18, 49], "900 K": [25, 25, 25, 50]}, "c": {"300 K": [2.4, 2.3, 5.2, 21], "600 K": [5.4, 5.4, 6.4, 21], "900 K": [8.6, 8.6, 8.9, 22]}}, "undoped_seebeck_coefficient_microvolt_per_K": {"300 K": -40, "600 K": -24, "900 K": -39}, "undoped_seebeck_coefficient_with_scattering_by_density_of_states_microvolt_per_K": {"300 K": 31, "600 K": 11, "900 K": 2}, "undoped_seebeck_coefficient_by_axis_microvolt_per_K": {"a": {"300 K": -38, "600 K": -26, "900 K": -40}, "c": {"300 K": -55, "600 K": -13, "900 K": null}}, "undoped_conductivity_over_relaxation_time_1e18_per_ohm_m_s": {"300 K": 5.4, "600 K": 13, "900 K": 19}, "undoped_conductivity_over_relaxation_time_by_axis_1e18_per_ohm_m_s": {"a": {"300 K": 6.9, "600 K": 16, "900 K": 25}, "c": {"300 K": 2.4, "600 K": 5.4, "900 K": 8.6}}, "undoped_carriers_of_each_sign_per_cm3": {"300 K": 2e+19, "600 K": 6.1e+19, "900 K": 1.2e+20}, "fermi_level_below_the_valence_band_top_eV": {"300 K": [0.03, 0.04, 0.11, 0.4], "600 K": [0.04, 0.05, 0.1, 0.39], "900 K": [0.05, 0.06, 0.09, 0.36]}, "conductivity_mass_in_electron_masses": {"300 K": [0.23, 0.23, 0.24, 0.75], "600 K": [0.28, 0.28, 0.3, 0.71], "900 K": [0.36, 0.36, 0.38, 0.7]}, "seebeck_mass_in_electron_masses": {"300 K": [0.78, 0.78, 0.73, 0.35], "600 K": [0.69, 0.69, 0.67, 0.62], "900 K": [0.65, 0.65, 0.64, 0.79]}, "highest_power_factor_over_relaxation_time_1e10_W_per_m_K2_s": {"300 K": 9.1, "600 K": 9.5, "900 K": null}, "doping_at_that_power_factor_per_cm3": {"300 K": 1e+20, "600 K": 2e+20, "900 K": null}, "seebeck_coefficient_at_that_power_factor_microvolt_per_K": {"300 K": 87, "600 K": 68, "900 K": null}, "overlap_of_these_bands_eV": 0.03}, "structure": {"cell": {"a": 4.015, "c": 22.981}, "sites": [["As", "2c", 0, 0, 0.1373], ["As", "2d", "1/3", "2/3", 0.2993], ["As", "2d", "1/3", "2/3", 0.5265], ["Te", "2c", 0, 0, 0.369], ["Te", "2d", "1/3", "2/3", 0.0676], ["Te", "2d", "1/3", "2/3", 0.7819]], "relaxed_in": "r²SCAN+rVV10", "starting_structure": "a guess, made by putting other elements into another crystal's structure, and relaxing or resizing it with learned potentials"}, "ground_state": {"method": "r²SCAN+rVV10", "program": "dft", "energy_above_hull_meV_per_atom": 37, "magnetic_order": "none"}, "notes_on_the_results": {"notes": ["The undoped crystal's own electrons and holes change the coefficient by 10 μV/K or more up to 10¹⁹ per cm³ at 300 K, up to 10²⁰ at 600 K and up to 10²⁰ at 900 K, and the second set's often at heavier doping and lower temperature too. Those values, of which some even have their sign reversed, hang on the overlap, and on giving electrons and holes the same relaxation time. r²SCAN can close a real gap.", "The bands have an overlap of 0.03 eV, against an overlap of 0.31 eV without spin–orbit coupling. A narrow gap or an overlap can change much with the method, and these results with it.", "The sums count the calculated bands' states within 1.2 eV of the band edges, with BoltzTraP2's limit on the Fermi function's argument (fd._FD_XMAX) set to 60. For the second set, our script finds the mean squared velocity at each energy in bins of 0.005 meV, on up to eight randomly shifted k-meshes.", "BoltzTraP2 interpolated the bands from 2,071 k-points that symmetry leaves distinct, and misses further points near the edges by about 2 meV. The crystal's lattice planes lie up to 23.0 Å apart, so each k-point near a band edge was put on a line of 16 across the zone, at right angles to those planes. As a check, the sums were repeated with lines of half as many, and with a Fourier series that is smoother from one line to the next, and on a coarser mesh of the interpolated bands, each time with other random shifts. That changes the given tables of Seebeck coefficients and conductivities by 5% or less, with a coefficient's size taken as at least 86 μV/K and at most 500. Any that it changes by over 5%, or doesn't give, is null, as is an axis's coefficient wherever its conductivity is. So is any mass or power factor that rests on one, or itself changes by over 10%, or whose best doping isn't settled.", "If the real crystal has a gap, even HSE06 may leave it too narrow or closed, since the structure was relaxed without one, which can move the bonds that set it.", "The undoped values hang on the overlap, and the coefficient above all on the assumption that electrons and holes have the same relaxation time. At 300, 600 and 900 K the two sets disagree even in its sign, so the bands alone don't settle it.", "The highest power factor is sought among the dopings of 10¹⁷ to 10²¹ per cm³ that give the coefficient the carriers' own sign, and leave the Fermi level within 0.5 eV of the overlap. At 300 and 600 K its coefficient is under 100 μV/K in size, so the carriers' own conduction of heat would leave a poor thermoelectric."]}, "run_times": {"this_property": ["r²SCAN single point, 2 runs (12 atoms): 6 s (36 k-points) and 20 s (288 k-points) on 4 vCPUs (AMD EPYC).", "r²SCAN single point with band energies, 4 runs (12 atoms, 200 k-points): from 8 s (bands at 46 k-points) to 23 s (bands at 331 k-points) on 16 vCPUs (AMD EPYC), summing to 58 s.", "r²SCAN+SOC single point with band energies, 4 runs (12 atoms, 200 k-points): from 25 s (bands at 19 k-points) to 85 s (bands at 156 k-points) on 16 vCPUs (AMD EPYC), summing to 4.0 min.", "r²SCAN+SOC single point with band energies, 9 runs (12 atoms, 200 k-points): from 2.0 min to 4.6 min (both of those: bands at 186 k-points) on 16 vCPUs (Intel Xeon), summing to 28 min.", "BoltzTraP2, band interpolation and Boltzmann transport, 4 runs (12 atoms, 14 bands): from 35 s (1,043 irreducible k-points) to 2.1 min (2,071 irreducible k-points) on 4 vCPUs, summing to 6.1 min.", "Together these used 9.2 vCPU-hours."]}}